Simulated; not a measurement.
{"step": "CH3CC* → CH3C* + C*", "face": "Mo₃Si(110)", "about": "Part of a network of reactions for the thermal atomic layer deposition of Mo3Si on itself. The slab was cut from the crystal at rev-vdW-DF2's lattice (a = 4.891 Å), and is 6.7 Å thick, with its lowest 44% of atoms held and Si outermost. In rev-vdW-DF2 it had the lowest surface energy of 15 endings of 5 low-index faces that aren't polar, each in its smallest cell, at chemical potentials midway between those of the film's equilibria with its two neighbouring solids. In rev-vdW-DF2's tests of this slab with Cl, CO and an adatom, a finer k-mesh than the energies' moved an energy of adsorption by up to 0.008 eV (0.5%), a wider cell (where the site was the same) by 0.005 eV (0.3%), and more held layers by 0.05 eV (3.1%), where the percentages are of those energies' mean size.", "method": "Plane-wave PAW DFT in our DFT code. rev-vdW-DF2 made the structures and vibrations, from starts that learned potentials proposed, and r²SCAN+rVV10, optB88-vdW and RPBE are single points on those structures. optB88-vdW is close kin to rev-vdW-DF2, so their agreement shows little, and RPBE has no dispersion, so it binds large fragments too weakly. A star marks what is adsorbed. Each fragment is alone in its cell on a clean face, where a film that grows is crowded and rough. Energies are electronic, with no zero-point energy unless they say so. The slab is Mo48Si24, with its lowest 32 atoms held, in a cell of 1.35 nm² by 22.5 Å, with a dipole correction. Its k-mesh is 2×2 shifted for structures and 3×3 shifted for energies, which are extrapolated from a Gaussian smearing of 0.2 eV. Each energy had a search for lower electronic states. rev-vdW-DF2's also tested for a magnet, and the other methods have spin only where it found one. Wavenumbers are with the slab held still, so by the reduced mass the stretch of a bond to one of its atoms is too low, by up to about half where that atom is much the lighter. Reactants and products are each at their lowest found, and apart, from runs that aren't among those timed here. Atoms count as bonded within 1.22 times the sum of their covalent radii plus 0.1 Å, and hollows of different stacking aren't told apart.", "search": "The learned potential PET-MAD began 18 scans and 40 guesses with the bonds half made, and refined the lowest, which it also tried at 24 other places. Another learned potential climbed from 32 copies of the lowest tops. DFT tried 1 of the lowest paths, and a lower one may exist. Moves between sites and conformers are taken to be faster than the step. One calculator jumped between all these structures, which is the likely cause of any warning on its trajectory's energy.", "known_errors": ["Against 15 barriers of small molecules on Ru, Rh, Ir and NiAl, derived from measurements (three are those of functionals that match molecular beams, one of them RPBE), the mean absolute error was 0.41 eV (46% of the mean size) in rev-vdW-DF2, 0.50 (55%) in r²SCAN+rVV10, 0.35 (39%) in optB88-vdW and 0.16 (18%) in RPBE. On average rev-vdW-DF2 put the 7 from the gas 0.56 eV (77%) too low, the 5 splittings on the surface 0.29 eV (31%) too low and the 3 recombinations 0.28 eV (22%) too high. In rev-vdW-DF2, 29 differences between them of over 0.2 eV (0.87 on average) were 58% off, and 86% had the right sign. So rev-vdW-DF2 missed our pass mark (0.2 eV and 25%, with differences under 50% off and 85% right in sign). RPBE met it. Trends between faces are barely tested. No measured case had a halogen, a precursor or a large ligand, or was on Mo or a silicide.", "A random 162 steps were searched again on PET-MAD alone, about three times as hard and from another seed. In rev-vdW-DF2 its top was over 0.1 eV lower (about 14% of a typical barrier) in 24, and that much higher in 11. Only 10 of the lower ones were converged saddles that lead to the products, and those were at most 0.5 eV lower.", "As a test of the program alone, VASP made r²SCAN+rVV10 single points on the same structures for 1099 steps of smaller fragments without spin. Its barriers differed from our DFT code's by a mean 0.004 eV (0.6% of their mean size), and by at most 0.03."], "outcome": "The top is a saddle that was converged on DFT's forces, with a negative curvature along its mode. DFT relaxations from its two sides gave the structures before and after it. Those could stop at 0.05 eV/Å, so either may be a shelf and no true minimum.", "top_above_the_reactants_eV": {"rev-vdW-DF2": 1.57, "r²SCAN+rVV10": 1.68, "optB88-vdW": 1.58, "RPBE": 1.58, "range": "0.11 eV, 7% of their mean size (0.11 eV without RPBE)"}, "reaction_energy_eV": {"rev-vdW-DF2": 0.89, "r²SCAN+rVV10": 0.98, "optB88-vdW": 0.91, "RPBE": 0.94, "range": "0.09 eV, 10% of their mean size (0.09 eV without RPBE)", "signs": "agree"}, "rates": {"about": "By transition-state theory, at kT/h over the highest in free energy of the top and the two sides, with no tunnelling, diffusion or count of equivalent paths. Where two fragments meet, a constant is per site, and is to be multiplied by both coverages. The adsorbate's atoms vibrate harmonically on a rigid slab, with imaginary modes and those under 50 cm⁻¹ raised to that, which understates the entropy of what is loosely bound.", "°C": [200, 300, 400], "forward": {"rev-vdW-DF2_zero_point_change_to_the_top_eV": -0.08, "rev-vdW-DF2_prefactor_over_the_top_at_300_°C_per_s": "1.3e+13", "log10_rate_constant_per_s": {"rev-vdW-DF2": [-2.8, 0.0, 2.0], "r²SCAN+rVV10": [-4.1, -1.0, 1.2], "optB88-vdW": [-3.0, -0.1, 1.9], "RPBE": [-3.0, -0.1, 1.9], "range": [1.3, 1.0, 0.8], "range_without_RPBE": [1.3, 1.0, 0.8]}}, "backward": {"rev-vdW-DF2_zero_point_change_to_the_top_eV": -0.02, "rev-vdW-DF2_prefactor_over_the_top_at_300_°C_per_s": "7.1e+12", "log10_rate_constant_per_s": {"rev-vdW-DF2": [5.8, 7.1, 7.9], "r²SCAN+rVV10": [5.6, 6.9, 7.8], "optB88-vdW": [5.9, 7.1, 8.0], "RPBE": [6.2, 7.4, 8.2], "range": [0.6, 0.5, 0.4], "range_without_RPBE": [0.3, 0.2, 0.2]}}}, "in_rev-vdW-DF2": {"apart": {"CH3CC*": "C to 2 Mo and 1 Si; C to 1 Mo and 1 Si", "C*": "C to 3 Mo and 1 Si", "CH3C*": "C to 2 Mo and 1 Si"}, "along_the_path": {"before": {"eV_against_the_top_on_the_structures_mesh": -1.36, "parting_C1–C2_Å": 1.36, "bonded": "C to 2 Mo and 1 Si; C to 1 Mo and 1 Si"}, "top": {"eV_against_the_top_on_the_structures_mesh": 0.0, "parting_C1–C2_Å": 2.1, "bonded": "C to 2 Mo and 1 Si (×2)"}, "after": {"eV_against_the_top_on_the_structures_mesh": -0.39, "parting_C1–C2_Å": 2.88, "bonded": "C to 2 Mo and 1 Si (×2)"}}, "at_the_top": {"bonds_to_the_slab_Å": {"C1–Mo(s)": [2.0, 2.04], "C1–Si(s)": [2.11], "C2–Si(s)": [1.9], "C2–Mo(s)": [2.13, 2.36]}, "own_bonds_Å": {"C2–C3": 1.5, "C3–H4": 1.1, "C3–H5": 1.1, "C3–H6": 1.1}, "bader_charge_e": -1.97, "bader_charges_e": {"C1": -1.02, "C2": -1.06, "C3": 0.06, "H4": 0.01, "H5": 0.03, "H6": 0.02}, "work_function_eV": {"clean": 4.7, "with_it": 4.63}, "d_band_centre_of_the_bonded_atoms_when_clean_eV": -0.28, "largest_move_of_a_slab_atom_Å": 0.23, "wavenumbers_cm-1": "393i 124 146 178 252 313 420 458 546 976 993 1100 1342 1407 1420 2912 2972 2988", "structure_Å": "C1 0.00 0.00 0.82; C2 1.43 -1.52 1.05; C3 1.75 -1.49 2.52; H4 2.79 -1.19 2.69; H5 1.09 -0.80 3.07; H6 1.62 -2.50 2.95; Mo(s) -1.51 0.09 -0.50; Mo(s) 1.57 0.29 -0.45; Si(s) -0.12 -1.97 0.06; Mo(s) 2.34 -2.62 -0.53"}}, "run_times": ["a search for a fragment's poses with the learned potential PET-MAD (78 atoms): 329 s on 16 vCPUs (AMD EPYC).", "a search for a step's saddles with the learned potential PET-MAD (78 atoms): 444 s on 16 vCPUs (AMD EPYC).", "rev-vdW-DF2 search for a saddle and its ends in our DFT code, with the learned potential PET-MAD choosing the steps (78 atoms): 413 s on 16 vCPUs (AMD EPYC).", "rev-vdW-DF2 relaxation of a slab in our DFT code (72 atoms): 31 s on 16 vCPUs (AMD EPYC).", "rev-vdW-DF2 single point on a slab in our DFT code, with a search for lower electronic states, 3 runs (72 to 78 atoms): 19 to 295 s each on 16 vCPUs (AMD EPYC).", "r²SCAN+rVV10 single point on a slab in our DFT code, with a search for lower electronic states, 2 runs (72 to 78 atoms): 95 to 120 s each on 16 vCPUs (AMD EPYC).", "optB88-vdW single point on a slab in our DFT code, with a search for lower electronic states, 2 runs (72 to 78 atoms): 30 to 199 s each on 16 vCPUs (AMD EPYC, Intel Xeon).", "RPBE single point on a slab in our DFT code, with a search for lower electronic states, 2 runs (72 to 78 atoms): 39 to 44 s each on 16 vCPUs (AMD EPYC).", "searches for saddles and their ends with a learned potential, and not DFT (78 atoms): 22 s on one shared H100.", "rev-vdW-DF2 force constants of an adsorbate by finite differences in our DFT code (78 atoms): 741 s on 16 vCPUs (Intel Xeon)."]}